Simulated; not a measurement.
{"formula": "Fe2MnGe", "space_group": "F-43m", "property": "magnetic ground state among collinear orders", "method": {"name": "r²SCAN", "program": "dft", "known_error": "On metals of V to Ni other than oxides and halides in our tests, it told rightly whether a magnet has a net moment or is an antiferromagnet in 82 of 96, made strong magnets' net moments 14% too large on average, and gave moments to 13 of 22 that have no magnetic order. Its competing phases and elements may have used any of our builds. Put on one zero, their energies agreed within 0.13 meV per atom in nine of ten, but about one magnetic run in fifty ended in another state."}, "notes": ["The moments are spins alone, and a site's is that within a sphere whose radius is about 0.4 of its atom's shortest bond.", "A label such as Fe1 counts that element's sites, in the structure's order.", "Moments that are too large can reverse the polarisation's sign, as they do in iron.", "r²SCAN puts the magnetic metals Cr, Fe and Co too low in energy beside many of their compounds, so one that has been made can seem unstable, most of all where that element is among its competing phases.", "In our tests r²SCAN made most magnetic metals' net moments too large, a few by over half. A weak moment can be several times too large, and even a large one may not be real."], "caution": "Some of these results are doubtful; see the notes after them.", "values": {"magnetic_order": "ferromagnetic", "kind_of_order_is_decided_in_this_method": false, "net_moment_μB_per_formula_unit": 8.51, "magnetisation_T": 1.96, "site_moments_μB": {"Fe1": 2.65, "Fe2": 2.67, "Mn": 3.37, "Ge": -0.06}, "spin_polarisation_at_fermi_level_percent": -33, "list_of_orders": [{"order": "parallel spins", "energy_meV_per_magnetic_atom": 0}, {"order": "spins opposed in 1/4 of the Fe1–Fe2 pairs at 2.54 Å, 3/4 of the Fe2–Mn pairs at 2.54 Å and half of the Fe1–Mn pairs at 2.93 Å", "energy_meV_per_magnetic_atom": 22}, {"order": "spins opposed in 1/4 of the Fe1–Fe2 pairs at 2.54 Å, 1/4 of the Fe2–Mn pairs at 2.54 Å and 1/3 of the Fe1–Mn pairs at 2.93 Å", "energy_meV_per_magnetic_atom": 63}, {"order": "Fe opposed to Mn (spins opposed in none of the Fe1–Fe2 pairs at 2.54 Å, all of the Fe2–Mn pairs at 2.54 Å and all of the Fe1–Mn pairs at 2.93 Å)", "energy_meV_per_magnetic_atom": 102}, {"order": "spins opposed in all of the Fe1–Fe2 pairs at 2.54 Å, none of the Fe2–Mn pairs at 2.54 Å and all of the Fe1–Mn pairs at 2.93 Å", "energy_meV_per_magnetic_atom": 241}]}, "measured": ["Measured on Fe2MnGe (alloy, P63/mmc): saturation moment per atom 1.375 μB (saturation magnetization).", "Measured on Fe2MnGe (hexagonal DO19, P63/mmc): saturation moment per atom 1.255 μB (5 K, vibrating sample magnetometry).", "Measured on Fe2MnGe (alloy, P63/mmc): saturation moment per atom 1.275 μB (10 K, SQUID magnetometry up to 5 T).", "Measured on Fe2MnGe (hexagonal DO19, P63/mmc): saturation moment per atom 1.212 μB (5 K, vibrating sample magnetometry)."], "structure": {"cell": {"a": 5.868}, "sites": [["Fe", "4a", 0, 0, 0], ["Fe", "4c", 0.25, 0.25, 0.25], ["Mn", "4b", 0.5, 0.5, 0.5], ["Ge", "4d", 0.75, 0.75, 0.75]], "relaxed_in": "r²SCAN", "starting_structure": "a calculated one from the Open Quantum Materials Database"}, "ground_state": {"method": "r²SCAN", "program": "dft", "energy_above_hull_meV_per_atom": 78}, "notes_on_the_results": {"notes": ["By their coarse meshes of k-points, the list's energies can be several meV off.", "The polarisation is averaged over about 0.1 eV, and is negative since it favours the minority spin.", "The magnetic order is undecided, since the lowest states are too close to rank with confidence. One of them has opposed spins and no net moment, and the values are for another.", "This is the lowest state found from 11 collinear starts. The list's distances and energies, per Fe or Mn atom, are from rougher runs with fewer k-points, on the structure relaxed from parallel spins. With the two compared states relaxed and with the full k-points, the best other state lies 2.8 meV per Fe or Mn atom higher. The list leaves out further states, from +89 up."]}}